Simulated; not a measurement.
{"formula": "Ba4La2RuSbO12", "space_group": "C2/m", "property": "refractive index and optical absorption", "method": {"name": "r²SCAN by independent particles, moved to HSE06's gap, without excitons, local fields, phonons or spin–orbit coupling", "program": "dft", "known_error": "We have no test on magnets, and in our tests on 54 other crystals with direct gaps over 1.2 eV, it missed the refractive index measured below the gap by 3% on average."}, "notes": ["In a magnet one shift for all transitions is crude, and those within an ion's own shell, which colour many such crystals, are missing. If p, d or f levels of Sb form a band edge, spin–orbit coupling mixes them, which can brighten a weak or forbidden transition, though not one that parity forbids, and can shrink the spread between polarisations. r²SCAN misplaces the f levels of La, so the transitions from or to them are unreliable.", "Spin–orbit coupling, which is left out, may change the gap and this spectrum.", "The onsets share the error of HSE06's gap. In our one test on a magnet of a 4d or 5d metal HSE06's gap was about 2 eV wider than the measured one, and in 44 magnetic insulators of 3d metals it missed by 0.7 eV on average.", "The remaining notes are on the crystal's structure and ground state.", "The magnetic orders were compared without spin–orbit coupling, which is strong on Ru, and can change which is lowest.", "r²SCAN can choose the wrong magnetic order, or give one to a crystal that really has none."], "caution": "Some of these results are doubtful; see the notes after them.", "values": {"refractive_index_at_long_wavelengths": 2.07, "electronic_permittivity": 4.29, "refractive_index_at_589_nm": 2.14, "refractive_index_at_589_nm_by_polarisation": {"at 7° from c": 2.13, "along b": 2.13, "nearly perpendicular to the bc plane": 2.16}, "birefringence_at_long_wavelengths": 0.018, "birefringence_at_589_nm": 0.035, "abbe_number": 18, "onset_of_direct_absorption_at_1_per_μm_eV": 3.11, "onset_above_band_gap_eV": 0.26, "onset_of_direct_absorption_at_10_per_μm_eV": 3.16, "direct_absorption_at_589_nm_per_μm": 0, "efficiency_of_an_ideal_solar_cell_0.5_μm_thick_by_direct_absorption_percent": 2.5}, "structure": {"cell": {"a": 10.494, "b": 6.062, "c": 10.58, "beta": 108.97}, "sites": [["Ba", "4i", 0.1222, 0, 0.371], ["Ba", "4i", 0.3707, 0, 0.1155], ["La", "4i", 0.2511, 0, 0.7482], ["Ru", "2a", 0, 0, 0], ["Sb", "2d", 0, 0.5, 0.5], ["O", "4i", 0.0932, 0, 0.8659], ["O", "4i", 0.4212, 0, 0.6479], ["O", "8j", 0.1245, 0.2279, 0.1009], ["O", "8j", 0.131, 0.2678, 0.5952]], "relaxed_in": "r²SCAN", "starting_structure": "a calculated one from the Materials Project"}, "ground_state": {"method": "r²SCAN", "program": "dft", "energy_above_hull_meV_per_atom": 0, "magnetic_order": "antiferromagnetic"}, "notes_on_the_results": {"notes": ["Every transition is moved up by 1.28 eV, which makes the least direct gap 2.88 eV, as in HSE06. The band gap in HSE06 is 2.84 eV, and without phonons nothing is absorbed between the two.", "The transition across r²SCAN's least direct gap is forbidden or nearly so: its Kane energy 2|p|²/m is under 0.01 eV. No transition at that point up to 3.0 eV higher has a mean Kane energy of 1 eV.", "Some polarisation reaches 1 per μm at 3.10 eV, but from 3.38 to 3.63 eV none does, and only at 3.76 eV do they all. The first polarisation lies along a and the last at 31° from a, 31° apart. In between, the strongest absorption falls back to 0.21 per μm, at 3.56 eV.", "Up to 10 eV, the mean ε₂, smoothed, has peaks of 1.1 at 3.2 eV, 3.1 at 4.6 eV, 3.9 at 6.6 eV and 7.2 at 8.3 eV.", "Sunlight (AM1.5G) offers 2.8 mA/cm² above the band gap of 2.84 eV, of which a film 500 nm thick on a mirror, with no reflection at its front, absorbs 1.1. With only the radiative loss of a perfect absorber with that gap, a film's efficiency would be 2.5%.", "A weaker band lies below the main absorption, and the onset at 1 per μm may be either's.", "The remaining notes are on the crystal's structure and ground state.", "The crystal's relaxation began in space group P-1 with 20 atoms in the primitive cell, and ended within 0.03 Å of the higher symmetry of space group C2/m.", "A non-collinear magnetic order, of which none was calculated, is likely to be lower.", "Without a U, the gap in r²SCAN of a compound with moments on an open d shell can be several times too narrow."]}, "run_times": {"this_property": ["HSE06 single point with band energies (40 atoms, 12 k-points, bands at 6 k-points, spin-polarised): 79 s on 32 vCPUs (AMD EPYC).", "r²SCAN single point with independent-particle optics, 2 runs (40 atoms, 72 k-points, spin-polarised): 3.1 min (1 k-point for the optics, 157 empty bands) and 93 min (228 empty bands) on 16 vCPUs (AMD EPYC).", "Together these used 26 vCPU-hours."]}}